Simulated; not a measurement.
{"formula": "K4NpF10", "space_group": "I4/m", "property": "magnetic ground state among collinear orders", "method": {"name": "r²SCAN", "program": "dft", "known_error": "On compounds of Ce, Yb and the actinides in our tests, it told rightly whether a magnet has a net moment or is an antiferromagnet in 29 of 41, and gave moments to 30 of 43 that have no magnetic order."}, "notes": ["The moments are spins alone, and a site's is that within a sphere whose radius is about 0.4 of its atom's shortest bond.", "A label such as F1 counts that element's sites, in the structure's order.", "The values with spin–orbit coupling rest on a further run, with no atom moved and the spins started along c. All the others leave it out. A small change in an actinide's spin doesn't show that the coupling matters little.", "The polarisation is averaged over about 0.1 eV.", "A partly filled 5f shell has several states in r²SCAN, and a calculation can end in one that is up to 0.1 eV per atom above the lowest, with another gap and another ranking of the magnetic orders.", "The moments on neptunium are the spins alone, without the orbital moment, which opposes the spin and is usually as large or larger. The real moments on neptunium, and their order, may be quite different, or they may vanish.", "r²SCAN can give a metal moments that are too large, or that the real one lacks, and can choose the wrong order."], "caution": "Some of these results are doubtful; see the notes after them.", "values": {"magnetic_order": "ferromagnetic", "kind_of_order_is_decided_in_this_method": false, "net_moment_μB_per_formula_unit": 1.0, "magnetisation_T": 0.044, "site_moments_μB": {"Np": 1.23, "F1": -0.17}, "spin_polarisation_at_fermi_level_percent": 100, "whole_band_gap_of_the_insulating_spin_eV": 1.97, "with_spin_orbit": {"sizes_of_spin_moments_μB": {"Np": 1.1, "F": {"from": 0.01, "to": 0.15}}, "net_spin_moment_μB_per_formula_unit": 0.9}, "without_it_on_the_same_k_points": {"sizes_of_spin_moments_μB": {"Np": 1.23, "F": {"from": 0.01, "to": 0.16}}, "net_spin_moment_μB_per_formula_unit": 1.0}, "list_of_orders_from_another_structure_or_filling": [{"order": "spins opposed in all of the Np–Np pairs at 5.92 Å and half at 7.31 Å", "energy_meV_per_magnetic_atom": -1.2}, {"order": "spins opposed in none of the Np–Np pairs at 5.92 Å and all at 7.31 Å", "energy_meV_per_magnetic_atom": -1.1}, {"order": "parallel spins", "energy_meV_per_magnetic_atom": 0}, {"order": "spins opposed in none of the Np–Np pairs at 5.92 Å and half at 7.31 Å", "energy_meV_per_magnetic_atom": 39}]}, "structure": {"cell": {"a": 9.451, "c": 5.917}, "sites": [["K", "8h", 0.1942, 0.404, 0], ["Np", "2a", 0, 0, 0], ["F", "4d", 0, 0.5, 0.25], ["F", "16i", 0.0898, 0.1615, 0.2088]], "relaxed_in": "r²SCAN", "starting_structure": "a calculated one from the Alexandria database"}, "ground_state": {"method": "r²SCAN", "program": "dft", "energy_above_hull_meV_per_atom": 19}, "notes_on_the_results": {"notes": ["By their coarse meshes of k-points, the list's energies can be several meV off.", "The runs in the list of orders had another structure, spin state or filling of the orbitals than the ground state, so their energies don't measure the coupling of its spins.", "The magnetic order is undecided, since the lowest states are too close to rank with confidence. One of them has a net moment of 0.3 μB per formula unit, and the values are for another.", "This is the lowest state found from 11 collinear starts. The list's distances and energies, per Np, are from rougher runs with fewer k-points, on one structure close to the final one. With the two compared states relaxed and with the full k-points, the best other state lies 1.4 meV per Np higher.", "Parallel spins gain 22 meV per Np on leaving the crystal's symmetry, under which the electrons share a degenerate level's orbitals equally. That comes from filling some of those orbitals rather than others, together with the distortion, and mostly from the filling if the atoms hardly move.", "Spin–orbit coupling, which the search of orders leaves out, splits an f shell's levels by itself, so the real crystal may gain nothing by distorting.", "The ground state's Fermi level lies less than 0.1 eV below a gap of about 0.3 eV, with 1 hole between them for every 15 atoms. It is a half-metal, with its gap in the minority spin. r²SCAN puts the filled 5f levels of neptunium too high and the empty ones too low, which can close a gap, and then makes its magnetic order and spin polarisation unreliable. Such salts are usually insulators, so the real crystal may well have a gap."]}}